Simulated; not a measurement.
{"formula": "Cr2Mo3O12", "space_group": "Pbcn", "property": "infrared spectrum", "method": {"name": "r²SCAN+U (U = 1 eV on Cr and 2.7 eV on Mo), from the harmonic vibrations at Γ and the Born charges, with those charges from Berry phases, and with the electronic permittivity in HSE06", "program": "dft", "known_error": "In our tests of r²SCAN on 200 measured infrared and Raman lines of 41 crystals, half of the frequencies were within 1.6% and nine in ten within 7%, soft ones worst, but no intensity was compared with a measurement; none of those tests was on a magnet."}, "notes": ["In our tests HSE06's electronic permittivity was 5% below the measured one in MnO, and 7 to 25% below PBEsol+U's in four oxides.", "By symmetry, the optical modes are 25Ag + 26B1g + 25B2g + 26B3g, seen in Raman spectra alone; 25B1u + 24B2u + 25B3u, seen in infrared spectra alone; and 25Au, seen in neither.", "Only a few kinds of bond are examined in naming a mode's motion, so it may also stretch others.", "The lines are at their harmonic, transverse frequencies. Stability away from Γ wasn't calculated. Intensities are areas, averaged over directions and for a mole of the formula as it's written. A relative one has the largest as 100, and is null where symmetry forbids the line. Brackets give the direction of the field that is absorbed. Only the main shares of the kinetic energy are given.", "The remaining notes are on the crystal's structure and ground state.", "In our tests on oxides, the gap in r²SCAN with a U missed measured ones by 0.5 eV on average, and was about as often too wide as too narrow.", "r²SCAN+U can choose the wrong magnetic order, or give one to a crystal that really has none."], "caution": "Some of these results are doubtful; see the notes after them.", "values": {"infrared_active_lines": 74, "strongest_line_cm-1": 831, "its_intensity_km_per_mol": 3763, "total_intensity_km_per_mol": 19032, "highest_polar_longitudinal_frequency_cm-1": 1013, "lines": [{"frequency_cm-1": 28, "symmetry": "B1g", "relative_intensity": null, "raman_active": true, "kinetic_energy": "O 89%"}, {"frequency_cm-1": 54, "symmetry": "B3g", "relative_intensity": null, "raman_active": true, "kinetic_energy": "O 70%, Mo 27%"}, {"frequency_cm-1": 61, "symmetry": "Au", "relative_intensity": null, "raman_active": false, "kinetic_energy": "O 46%, Mo 35%, Cr 19%"}, {"frequency_cm-1": 63, "symmetry": "Ag", "relative_intensity": null, "raman_active": true, "kinetic_energy": "O 56%, Mo 41%"}, {"frequency_cm-1": 69, "symmetry": "B3u (∥ a)", "relative_intensity": 0, "raman_active": false, "kinetic_energy": "Mo 44%, O 37%, Cr 19%"}, {"frequency_cm-1": 73, "symmetry": "B3g", "relative_intensity": null, "raman_active": true, "kinetic_energy": "O 56%, Mo 32%"}, {"frequency_cm-1": 75, "symmetry": "B1u (∥ c)", "relative_intensity": 0, "raman_active": false, "kinetic_energy": "O 48%, Mo 42%"}, {"frequency_cm-1": 77, "symmetry": "Au", "relative_intensity": null, "raman_active": false, "kinetic_energy": "Mo 43%, O 37%, Cr 20%"}, {"frequency_cm-1": 78, "symmetry": "B2g", "relative_intensity": null, "raman_active": true, "kinetic_energy": "O 58%, Mo 38%"}, {"frequency_cm-1": 79, "symmetry": "B3u (∥ a)", "relative_intensity": 0, "raman_active": false, "kinetic_energy": "O 56%, Mo 43%"}, {"frequency_cm-1": 81, "symmetry": "B1g", "relative_intensity": null, "raman_active": true, "kinetic_energy": "O 51%, Mo 37%"}, {"frequency_cm-1": 84, "symmetry": "B1u (∥ c)", "relative_intensity": 0, "raman_active": false, "kinetic_energy": "Mo 52%, O 38%"}, {"frequency_cm-1": 87, "symmetry": "B1g", "relative_intensity": null, "raman_active": true, "kinetic_energy": "O 86%"}, {"frequency_cm-1": 89, "symmetry": "B3g", "relative_intensity": null, "raman_active": true, "kinetic_energy": "O 78%"}, {"frequency_cm-1": 89, "symmetry": "B2g", "relative_intensity": null, "raman_active": true, "kinetic_energy": "O 89%"}, {"frequency_cm-1": 99, "symmetry": "Ag", "relative_intensity": null, "raman_active": true, "kinetic_energy": "O 55%, Mo 37%"}, {"frequency_cm-1": 100, "symmetry": "B2u (∥ b)", "relative_intensity": 0, "raman_active": false, "kinetic_energy": "O 81%"}, {"frequency_cm-1": 100, "symmetry": "B3g", "relative_intensity": null, "raman_active": true, "kinetic_energy": "Mo 45%, O 41%"}, {"frequency_cm-1": 106, "symmetry": "B2g", "relative_intensity": null, "raman_active": true, "kinetic_energy": "O 81%"}, {"frequency_cm-1": 109, "symmetry": "B3u (∥ a)", "relative_intensity": 0, "raman_active": false, "kinetic_energy": "O 60%, Mo 39%"}, {"frequency_cm-1": 111, "symmetry": "B3g", "relative_intensity": null, "raman_active": true, "kinetic_energy": "O 49%, Mo 47%"}, {"frequency_cm-1": 114, "symmetry": "Ag", "relative_intensity": null, "raman_active": true, "kinetic_energy": "O 70%, Cr 18%"}, {"frequency_cm-1": 119, "symmetry": "B1g", "relative_intensity": null, "raman_active": true, "kinetic_energy": "Mo 48%, O 45%"}, {"frequency_cm-1": 120, "symmetry": "B1u (∥ c)", "relative_intensity": 0, "raman_active": false, "kinetic_energy": "O 61%, Mo 35%"}, {"frequency_cm-1": 125, "symmetry": "Au", "relative_intensity": null, "raman_active": false, "kinetic_energy": "Mo 51%, O 44%"}, {"frequency_cm-1": 128, "symmetry": "B3u (∥ a)", "relative_intensity": 0, "raman_active": false, "kinetic_energy": "O 47%, Mo 39%"}, {"frequency_cm-1": 130, "symmetry": "B1g", "relative_intensity": null, "raman_active": true, "kinetic_energy": "O 61%, Mo 29%"}, {"frequency_cm-1": 131, "symmetry": "Au", "relative_intensity": null, "raman_active": false, "kinetic_energy": "O 72%, Mo 28%"}, {"frequency_cm-1": 132, "symmetry": "B2u (∥ b)", "relative_intensity": 0, "raman_active": false, "kinetic_energy": "O 53%, Mo 47%"}, {"frequency_cm-1": 133, "symmetry": "Ag", "relative_intensity": null, "raman_active": true, "kinetic_energy": "O 51%, Mo 32%, Cr 17%"}, {"frequency_cm-1": 136, "symmetry": "B3g", "relative_intensity": null, "raman_active": true, "kinetic_energy": "Mo 47%, O 42%"}, {"frequency_cm-1": 143, "symmetry": "B2g", "relative_intensity": null, "raman_active": true, "kinetic_energy": "Mo 51%, O 44%"}, {"frequency_cm-1": 143, "symmetry": "B2u (∥ b)", "relative_intensity": 0, "raman_active": false, "kinetic_energy": "Mo 46%, O 43%"}, {"frequency_cm-1": 143, "symmetry": "B1g", "relative_intensity": null, "raman_active": true, "kinetic_energy": "Mo 48%, O 32%, Cr 20%"}, {"frequency_cm-1": 143, "symmetry": "B2g", "relative_intensity": null, "raman_active": true, "kinetic_energy": "Mo 57%, O 33%"}, {"frequency_cm-1": 146, "symmetry": "Au", "relative_intensity": null, "raman_active": false, "kinetic_energy": "O 61%, Mo 25%"}, {"frequency_cm-1": 146, "symmetry": "Ag", "relative_intensity": null, "raman_active": true, "kinetic_energy": "Mo 55%, O 39%"}, {"frequency_cm-1": 147, "symmetry": "B1u (∥ c)", "relative_intensity": 0, "raman_active": false, "kinetic_energy": "O 59%, Mo 38%"}, {"frequency_cm-1": 151, "symmetry": "B3u (∥ a)", "relative_intensity": 0, "raman_active": false, "kinetic_energy": "O 82%, Mo 17%"}, {"frequency_cm-1": 156, "symmetry": "Ag", "relative_intensity": null, "raman_active": true, "kinetic_energy": "O 59%, Mo 33%"}, {"frequency_cm-1": 159, "symmetry": "B1g", "relative_intensity": null, "raman_active": true, "kinetic_energy": "O 68%, Mo 28%"}, {"frequency_cm-1": 169, "symmetry": "B2u (∥ b)", "relative_intensity": 0, "raman_active": false, "kinetic_energy": "O 81%"}, {"frequency_cm-1": 170, "symmetry": "B1u (∥ c)", "relative_intensity": 0, "raman_active": false, "kinetic_energy": "O 81%, Mo 16%"}, {"frequency_cm-1": 172, "symmetry": "B2g", "relative_intensity": null, "raman_active": true, "kinetic_energy": "O 79%, Mo 16%"}, {"frequency_cm-1": 181, "symmetry": "Au", "relative_intensity": null, "raman_active": false, "kinetic_energy": "O 79%, Mo 19%"}, {"frequency_cm-1": 182, "symmetry": "B3g", "relative_intensity": null, "raman_active": true, "kinetic_energy": "O 66%, Mo 31%"}, {"frequency_cm-1": 182, "symmetry": "B1g", "relative_intensity": null, "raman_active": true, "kinetic_energy": "Mo 53%, O 44%"}, {"frequency_cm-1": 192, "symmetry": "B1u (∥ c)", "relative_intensity": 0, "raman_active": false, "kinetic_energy": "O 92%"}, {"frequency_cm-1": 195, "symmetry": "B2u (∥ b)", "relative_intensity": 0, "raman_active": false, "kinetic_energy": "O 51%, Mo 45%"}, {"frequency_cm-1": 196, "symmetry": "B3g", "relative_intensity": null, "raman_active": true, "kinetic_energy": "O 74%, Mo 21%"}, {"frequency_cm-1": 198, "symmetry": "B3u (∥ a)", "relative_intensity": 0, "raman_active": false, "kinetic_energy": "O 88%"}, {"frequency_cm-1": 202, "symmetry": "B1u (∥ c)", "relative_intensity": 0, "raman_active": false, "kinetic_energy": "O 82%, Mo 16%"}, {"frequency_cm-1": 204, "symmetry": "Ag", "relative_intensity": null, "raman_active": true, "kinetic_energy": "O 85%"}, {"frequency_cm-1": 207, "symmetry": "B3u (∥ a)", "relative_intensity": 0, "raman_active": false, "kinetic_energy": "O 72%, Mo 23%"}, {"frequency_cm-1": 209, "symmetry": "Au", "relative_intensity": null, "raman_active": false, "kinetic_energy": "O 82%"}, {"frequency_cm-1": 209, "symmetry": "B2g", "relative_intensity": null, "raman_active": true, "kinetic_energy": "Mo 50%, O 43%"}, {"frequency_cm-1": 214, "symmetry": "B1g", "relative_intensity": null, "raman_active": true, "kinetic_energy": "O 51%, Mo 43%"}, {"frequency_cm-1": 216, "symmetry": "B3g", "relative_intensity": null, "raman_active": true, "kinetic_energy": "O 63%, Mo 32%"}, {"frequency_cm-1": 223, "symmetry": "B2u (∥ b)", "relative_intensity": 0, "raman_active": false, "kinetic_energy": "O 85%"}, {"frequency_cm-1": 224, "symmetry": "B3u (∥ a)", "relative_intensity": 0, "raman_active": false, "kinetic_energy": "O 88%"}, {"frequency_cm-1": 232, "symmetry": "B3g", "relative_intensity": null, "raman_active": true, "kinetic_energy": "O 79%"}, {"frequency_cm-1": 233, "symmetry": "Ag", "relative_intensity": null, "raman_active": true, "kinetic_energy": "O 75%, Mo 19%"}, {"frequency_cm-1": 241, "symmetry": "B2g", "relative_intensity": null, "raman_active": true, "kinetic_energy": "O 60%, Cr 23%, Mo 16%"}, {"frequency_cm-1": 241, "symmetry": "Au", "relative_intensity": null, "raman_active": false, "kinetic_energy": "O 77%"}, {"frequency_cm-1": 241, "symmetry": "B1u (∥ c)", "relative_intensity": 0, "raman_active": false, "kinetic_energy": "O 64%, Mo 25%"}, {"frequency_cm-1": 246, "symmetry": "B2u (∥ b)", "relative_intensity": 0, "raman_active": false, "kinetic_energy": "O 70%, Cr 16%"}, {"frequency_cm-1": 246, "symmetry": "B1g", "relative_intensity": null, "raman_active": true, "kinetic_energy": "O 90%"}, {"frequency_cm-1": 255, "symmetry": "B2g", "relative_intensity": null, "raman_active": true, "kinetic_energy": "O 46%, Cr 40%"}, {"frequency_cm-1": 257, "symmetry": "B1u (∥ c)", "relative_intensity": 2, "raman_active": false, "kinetic_energy": "O 79%"}, {"frequency_cm-1": 261, "symmetry": "B3u (∥ a)", "relative_intensity": 0, "raman_active": false, "kinetic_energy": "O 77%, Mo 16%"}, {"frequency_cm-1": 263, "symmetry": "Au", "relative_intensity": null, "raman_active": false, "kinetic_energy": "O 61%, Cr 24%"}, {"frequency_cm-1": 264, "symmetry": "B2u (∥ b)", "relative_intensity": 0, "raman_active": false, "kinetic_energy": "O 64%, Cr 29%"}, {"frequency_cm-1": 265, "symmetry": "B2g", "relative_intensity": null, "raman_active": true, "kinetic_energy": "O 69%, Cr 22%"}, {"frequency_cm-1": 269, "symmetry": "Ag", "relative_intensity": null, "raman_active": true, "kinetic_energy": "O 61%, Cr 33%"}, {"frequency_cm-1": 271, "symmetry": "B2u (∥ b)", "relative_intensity": 0, "raman_active": false, "kinetic_energy": "O 74%, Cr 21%"}, {"frequency_cm-1": 272, "symmetry": "B3u (∥ a)", "relative_intensity": 0, "raman_active": false, "kinetic_energy": "O 63%, Cr 33%"}, {"frequency_cm-1": 273, "symmetry": "B1g", "relative_intensity": null, "raman_active": true, "kinetic_energy": "O 61%, Cr 29%"}, {"frequency_cm-1": 276, "symmetry": "Au", "relative_intensity": null, "raman_active": false, "kinetic_energy": "O 89%"}, {"frequency_cm-1": 276, "symmetry": "B1u (∥ c)", "relative_intensity": 0, "raman_active": false, "kinetic_energy": "O 54%, Cr 29%, Mo 16%"}, {"frequency_cm-1": 277, "symmetry": "B3g", "relative_intensity": null, "raman_active": true, "kinetic_energy": "O 69%, Cr 24%"}, {"frequency_cm-1": 285, "symmetry": "B1u (∥ c)", "relative_intensity": 0, "raman_active": false, "kinetic_energy": "O 62%, Cr 25%"}, {"frequency_cm-1": 285, "symmetry": "Ag", "relative_intensity": null, "raman_active": true, "kinetic_energy": "O 69%, Mo 19%"}, {"frequency_cm-1": 288, "symmetry": "B3u (∥ a)", "relative_intensity": 0, "raman_active": false, "kinetic_energy": "O 74%, Mo 23%"}, {"frequency_cm-1": 289, "symmetry": "B2u (∥ b)", "relative_intensity": 0, "raman_active": false, "kinetic_energy": "O 87%"}, {"frequency_cm-1": 294, "symmetry": "B1g", "relative_intensity": null, "raman_active": true, "kinetic_energy": "O 53%, Cr 44%"}, {"frequency_cm-1": 295, "symmetry": "B3g", "relative_intensity": null, "raman_active": true, "kinetic_energy": "O 64%, Cr 25%"}, {"frequency_cm-1": 297, "symmetry": "B3u (∥ a)", "relative_intensity": 0, "raman_active": false, "kinetic_energy": "O 58%, Mo 27%, Cr 16%"}, {"frequency_cm-1": 300, "symmetry": "B1u (∥ c)", "relative_intensity": 0, "raman_active": false, "kinetic_energy": "O 81%"}, {"frequency_cm-1": 302, "symmetry": "Ag", "relative_intensity": null, "raman_active": true, "kinetic_energy": "O 84%"}, {"frequency_cm-1": 303, "symmetry": "B2g", "relative_intensity": null, "raman_active": true, "kinetic_energy": "O 79%"}, {"frequency_cm-1": 305, "symmetry": "B1g", "relative_intensity": null, "raman_active": true, "kinetic_energy": "O 73%"}, {"frequency_cm-1": 306, "symmetry": "B1u (∥ c)", "relative_intensity": 0, "raman_active": false, "kinetic_energy": "O 72%, Mo 27%"}, {"frequency_cm-1": 308, "symmetry": "B2u (∥ b)", "relative_intensity": 0, "raman_active": false, "kinetic_energy": "O 69%, Mo 27%"}, {"frequency_cm-1": 308, "symmetry": "Au", "relative_intensity": null, "raman_active": false, "kinetic_energy": "O 64%, Cr 21%"}, {"frequency_cm-1": 311, "symmetry": "B3u (∥ a)", "relative_intensity": 0, "raman_active": false, "kinetic_energy": "O 72%, Cr 19%"}, {"frequency_cm-1": 313, "symmetry": "B3g", "relative_intensity": null, "raman_active": true, "kinetic_energy": "O 67%, Cr 17%, Mo 16%"}, {"frequency_cm-1": 314, "symmetry": "Au", "relative_intensity": null, "raman_active": false, "kinetic_energy": "O 75%, Cr 24%"}, {"frequency_cm-1": 319, "symmetry": "Ag", "relative_intensity": null, "raman_active": true, "kinetic_energy": "O 79%, Cr 15%"}, {"frequency_cm-1": 319, "symmetry": "B1u (∥ c)", "relative_intensity": 6, "raman_active": false, "kinetic_energy": "O 68%, Cr 28%"}, {"frequency_cm-1": 323, "symmetry": "B3g", "relative_intensity": null, "raman_active": true, "kinetic_energy": "O 78%"}, {"frequency_cm-1": 330, "symmetry": "B3u (∥ a)", "relative_intensity": 10, "raman_active": false, "kinetic_energy": "O 44%, Cr 41%"}, {"frequency_cm-1": 330, "symmetry": "Au", "relative_intensity": null, "raman_active": false, "kinetic_energy": "O 84%"}, {"frequency_cm-1": 331, "symmetry": "B1g", "relative_intensity": null, "raman_active": true, "kinetic_energy": "O 76%"}, {"frequency_cm-1": 331, "symmetry": "B1u (∥ c)", "relative_intensity": 0, "raman_active": false, "kinetic_energy": "O 78%"}, {"frequency_cm-1": 332, "symmetry": "B2u (∥ b)", "relative_intensity": 10, "raman_active": false, "kinetic_energy": "O 68%, Cr 28%"}, {"frequency_cm-1": 335, "symmetry": "B3u (∥ a)", "relative_intensity": 5, "raman_active": false, "kinetic_energy": "O 82%"}, {"frequency_cm-1": 336, "symmetry": "B2g", "relative_intensity": null, "raman_active": true, "kinetic_energy": "O 88%"}, {"frequency_cm-1": 339, "symmetry": "B1g", "relative_intensity": null, "raman_active": true, "kinetic_energy": "O 82%, Mo 17%"}, {"frequency_cm-1": 340, "symmetry": "Ag", "relative_intensity": null, "raman_active": true, "kinetic_energy": "O 79%"}, {"frequency_cm-1": 340, "symmetry": "B2u (∥ b)", "relative_intensity": 0, "raman_active": false, "kinetic_energy": "O 74%, Mo 19%"}, {"frequency_cm-1": 341, "symmetry": "B3g", "relative_intensity": null, "raman_active": true, "kinetic_energy": "O 87%"}, {"frequency_cm-1": 342, "symmetry": "B2g", "relative_intensity": null, "raman_active": true, "kinetic_energy": "O 77%"}, {"frequency_cm-1": 351, "symmetry": "Au", "relative_intensity": null, "raman_active": false, "kinetic_energy": "O 60%, Cr 28%"}, {"frequency_cm-1": 351, "symmetry": "B3g", "relative_intensity": null, "raman_active": true, "kinetic_energy": "O 67%, Cr 18%, Mo 16%"}, {"frequency_cm-1": 351, "symmetry": "B2g", "relative_intensity": null, "raman_active": true, "kinetic_energy": "O 92%"}, {"frequency_cm-1": 352, "symmetry": "Ag", "relative_intensity": null, "raman_active": true, "kinetic_energy": "O 87%"}, {"frequency_cm-1": 353, "symmetry": "Au", "relative_intensity": null, "raman_active": false, "kinetic_energy": "O 87%"}, {"frequency_cm-1": 354, "symmetry": "B1g", "relative_intensity": null, "raman_active": true, "kinetic_energy": "O 89%"}, {"frequency_cm-1": 362, "symmetry": "Ag", "relative_intensity": null, "raman_active": true, "kinetic_energy": "O 86%"}, {"frequency_cm-1": 364, "symmetry": "B2g", "relative_intensity": null, "raman_active": true, "kinetic_energy": "O 85%"}, {"frequency_cm-1": 364, "symmetry": "B2u (∥ b)", "relative_intensity": 2, "raman_active": false, "kinetic_energy": "O 76%, Cr 16%"}, {"frequency_cm-1": 368, "symmetry": "Au", "relative_intensity": null, "raman_active": false, "kinetic_energy": "O 62%, Cr 25%"}, {"frequency_cm-1": 370, "symmetry": "B2g", "relative_intensity": null, "raman_active": true, "kinetic_energy": "O 91%"}, {"frequency_cm-1": 373, "symmetry": "B1g", "relative_intensity": null, "raman_active": true, "kinetic_energy": "O 60%, Cr 28%"}, {"frequency_cm-1": 373, "symmetry": "Ag", "relative_intensity": null, "raman_active": true, "kinetic_energy": "O 73%, Cr 22%"}, {"frequency_cm-1": 375, "symmetry": "B1u (∥ c)", "relative_intensity": 20, "raman_active": false, "kinetic_energy": "O 55%, Cr 39%"}, {"frequency_cm-1": 377, "symmetry": "B3g", "relative_intensity": null, "raman_active": true, "kinetic_energy": "Cr 45%, O 41%"}, {"frequency_cm-1": 378, "symmetry": "B3u (∥ a)", "relative_intensity": 2, "raman_active": false, "kinetic_energy": "O 71%, Cr 19%"}, {"frequency_cm-1": 379, "symmetry": "B2u (∥ b)", "relative_intensity": 0, "raman_active": false, "kinetic_energy": "O 81%"}, {"frequency_cm-1": 383, "symmetry": "B2u (∥ b)", "relative_intensity": 11, "raman_active": false, "kinetic_energy": "O 64%, Cr 36%"}, {"frequency_cm-1": 386, "symmetry": "B3g", "relative_intensity": null, "raman_active": true, "kinetic_energy": "O 67%, Cr 26%"}, {"frequency_cm-1": 387, "symmetry": "B3u (∥ a)", "relative_intensity": 2, "raman_active": false, "kinetic_energy": "O 56%, Cr 32%"}, {"frequency_cm-1": 389, "symmetry": "Ag", "relative_intensity": null, "raman_active": true, "kinetic_energy": "O 47%, Cr 40%"}, {"frequency_cm-1": 397, "symmetry": "B2g", "relative_intensity": null, "raman_active": true, "kinetic_energy": "O 47%, Cr 45%"}, {"frequency_cm-1": 398, "symmetry": "Au", "relative_intensity": null, "raman_active": false, "kinetic_energy": "O 65%, Cr 30%"}, {"frequency_cm-1": 402, "symmetry": "B1u (∥ c)", "relative_intensity": 0, "raman_active": false, "kinetic_energy": "O 49%, Cr 34%, Mo 16%"}, {"frequency_cm-1": 405, "symmetry": "B3g", "relative_intensity": null, "raman_active": true, "kinetic_energy": "O 68%, Cr 23%"}, {"frequency_cm-1": 407, "symmetry": "B1g", "relative_intensity": null, "raman_active": true, "kinetic_energy": "O 50%, Cr 43%"}, {"frequency_cm-1": 407, "symmetry": "B2u (∥ b)", "relative_intensity": 8, "raman_active": false, "kinetic_energy": "O 55%, Cr 43%"}, {"frequency_cm-1": 408, "symmetry": "Ag", "relative_intensity": null, "raman_active": true, "kinetic_energy": "O 58%, Cr 36%"}, {"frequency_cm-1": 410, "symmetry": "Au", "relative_intensity": null, "raman_active": false, "kinetic_energy": "O 64%, Cr 32%"}, {"frequency_cm-1": 412, "symmetry": "B3u (∥ a)", "relative_intensity": 5, "raman_active": false, "kinetic_energy": "O 63%, Cr 26%"}, {"frequency_cm-1": 414, "symmetry": "B1g", "relative_intensity": null, "raman_active": true, "kinetic_energy": "O 58%, Cr 32%"}, {"frequency_cm-1": 418, "symmetry": "B2g", "relative_intensity": null, "raman_active": true, "kinetic_energy": "O 53%, Cr 44%"}, {"frequency_cm-1": 422, "symmetry": "B1u (∥ c)", "relative_intensity": 3, "raman_active": false, "kinetic_energy": "O 59%, Cr 29%"}, {"frequency_cm-1": 430, "symmetry": "B1g", "relative_intensity": null, "raman_active": true, "kinetic_energy": "O 70%, Cr 19%"}, {"frequency_cm-1": 430, "symmetry": "B1u (∥ c)", "relative_intensity": 2, "raman_active": false, "kinetic_energy": "O 73%, Cr 20%"}, {"frequency_cm-1": 431, "symmetry": "Ag", "relative_intensity": null, "raman_active": true, "kinetic_energy": "O 63%, Cr 30%"}, {"frequency_cm-1": 436, "symmetry": "Au", "relative_intensity": null, "raman_active": false, "kinetic_energy": "O 64%, Cr 25%"}, {"frequency_cm-1": 441, "symmetry": "B3u (∥ a)", "relative_intensity": 4, "raman_active": false, "kinetic_energy": "O 65%, Cr 25%"}, {"frequency_cm-1": 450, "symmetry": "B3g", "relative_intensity": null, "raman_active": true, "kinetic_energy": "O 64%, Cr 27%"}, {"frequency_cm-1": 451, "symmetry": "B2u (∥ b)", "relative_intensity": 0, "raman_active": false, "kinetic_energy": "O 62%, Cr 31%"}, {"frequency_cm-1": 456, "symmetry": "B2g", "relative_intensity": null, "raman_active": true, "kinetic_energy": "O 57%, Cr 34%"}, {"frequency_cm-1": 820, "symmetry": "B1u (∥ c)", "relative_intensity": 93, "raman_active": false, "kinetic_energy": "O 81%, Mo 19%", "motion": "stretches Mo–O"}, {"frequency_cm-1": 823, "symmetry": "Ag", "relative_intensity": null, "raman_active": true, "kinetic_energy": "O 81%, Mo 19%", "motion": "stretches Mo–O"}, {"frequency_cm-1": 824, "symmetry": "B3g", "relative_intensity": null, "raman_active": true, "kinetic_energy": "O 81%, Mo 19%", "motion": "stretches Mo–O"}, {"frequency_cm-1": 824, "symmetry": "B1g", "relative_intensity": null, "raman_active": true, "kinetic_energy": "O 81%, Mo 19%", "motion": "stretches Mo–O"}, {"frequency_cm-1": 829, "symmetry": "B3u (∥ a)", "relative_intensity": 18, "raman_active": false, "kinetic_energy": "O 81%, Mo 19%", "motion": "stretches Mo–O"}, {"frequency_cm-1": 830, "symmetry": "B2g", "relative_intensity": null, "raman_active": true, "kinetic_energy": "O 81%, Mo 19%", "motion": "stretches Mo–O"}, {"frequency_cm-1": 831, "symmetry": "B2u (∥ b)", "relative_intensity": 100, "raman_active": false, "kinetic_energy": "O 81%, Mo 19%", "motion": "stretches Mo–O"}, {"frequency_cm-1": 831, "symmetry": "Au", "relative_intensity": null, "raman_active": false, "kinetic_energy": "O 80%, Mo 20%", "motion": "stretches Mo–O"}, {"frequency_cm-1": 832, "symmetry": "B1g", "relative_intensity": null, "raman_active": true, "kinetic_energy": "O 80%, Mo 20%", "motion": "stretches Mo–O"}, {"frequency_cm-1": 833, "symmetry": "B1u (∥ c)", "relative_intensity": 18, "raman_active": false, "kinetic_energy": "O 81%, Mo 19%", "motion": "stretches Mo–O"}, {"frequency_cm-1": 835, "symmetry": "B3u (∥ a)", "relative_intensity": 26, "raman_active": false, "kinetic_energy": "O 82%, Mo 18%", "motion": "stretches Mo–O"}, {"frequency_cm-1": 842, "symmetry": "Ag", "relative_intensity": null, "raman_active": true, "kinetic_energy": "O 82%, Mo 18%", "motion": "stretches Mo–O"}, {"frequency_cm-1": 842, "symmetry": "Au", "relative_intensity": null, "raman_active": false, "kinetic_energy": "O 82%, Mo 18%", "motion": "stretches Mo–O"}, {"frequency_cm-1": 844, "symmetry": "B2u (∥ b)", "relative_intensity": 39, "raman_active": false, "kinetic_energy": "O 81%, Mo 19%", "motion": "stretches Mo–O"}, {"frequency_cm-1": 845, "symmetry": "B3g", "relative_intensity": null, "raman_active": true, "kinetic_energy": "O 81%, Mo 19%", "motion": "stretches Mo–O"}, {"frequency_cm-1": 847, "symmetry": "B1u (∥ c)", "relative_intensity": 11, "raman_active": false, "kinetic_energy": "O 83%, Mo 17%", "motion": "stretches Mo–O"}, {"frequency_cm-1": 850, "symmetry": "B3u (∥ a)", "relative_intensity": 70, "raman_active": false, "kinetic_energy": "O 82%, Mo 18%", "motion": "stretches Mo–O"}, {"frequency_cm-1": 851, "symmetry": "B2g", "relative_intensity": null, "raman_active": true, "kinetic_energy": "O 82%, Mo 18%", "motion": "stretches Mo–O"}, {"frequency_cm-1": 851, "symmetry": "B3g", "relative_intensity": null, "raman_active": true, "kinetic_energy": "O 83%, Mo 17%", "motion": "stretches Mo–O"}, {"frequency_cm-1": 855, "symmetry": "Ag", "relative_intensity": null, "raman_active": true, "kinetic_energy": "O 82%, Mo 18%", "motion": "stretches Mo–O"}, {"frequency_cm-1": 855, "symmetry": "Au", "relative_intensity": null, "raman_active": false, "kinetic_energy": "O 82%, Mo 18%", "motion": "stretches Mo–O"}, {"frequency_cm-1": 856, "symmetry": "B2g", "relative_intensity": null, "raman_active": true, "kinetic_energy": "O 83%, Mo 17%", "motion": "stretches Mo–O"}, {"frequency_cm-1": 859, "symmetry": "B1g", "relative_intensity": null, "raman_active": true, "kinetic_energy": "O 83%, Mo 17%", "motion": "stretches Mo–O"}, {"frequency_cm-1": 860, "symmetry": "Ag", "relative_intensity": null, "raman_active": true, "kinetic_energy": "O 82%, Mo 18%", "motion": "stretches Mo–O"}, {"frequency_cm-1": 862, "symmetry": "B2u (∥ b)", "relative_intensity": 1, "raman_active": false, "kinetic_energy": "O 83%, Mo 17%", "motion": "stretches Mo–O"}, {"frequency_cm-1": 862, "symmetry": "B3g", "relative_intensity": null, "raman_active": true, "kinetic_energy": "O 82%, Mo 18%", "motion": "stretches Mo–O"}, {"frequency_cm-1": 866, "symmetry": "B3u (∥ a)", "relative_intensity": 11, "raman_active": false, "kinetic_energy": "O 83%, Mo 17%", "motion": "stretches Mo–O"}, {"frequency_cm-1": 870, "symmetry": "B1u (∥ c)", "relative_intensity": 14, "raman_active": false, "kinetic_energy": "O 83%, Mo 17%", "motion": "stretches Mo–O"}, {"frequency_cm-1": 870, "symmetry": "B1g", "relative_intensity": null, "raman_active": true, "kinetic_energy": "O 82%, Mo 18%", "motion": "stretches Mo–O"}, {"frequency_cm-1": 960, "symmetry": "B3g", "relative_intensity": null, "raman_active": true, "kinetic_energy": "O 94%", "motion": "stretches Mo–O"}, {"frequency_cm-1": 965, "symmetry": "B3u (∥ a)", "relative_intensity": 0, "raman_active": false, "kinetic_energy": "O 96%", "motion": "stretches Mo–O"}, {"frequency_cm-1": 965, "symmetry": "Au", "relative_intensity": null, "raman_active": false, "kinetic_energy": "O 96%", "motion": "stretches Mo–O"}, {"frequency_cm-1": 968, "symmetry": "B2g", "relative_intensity": null, "raman_active": true, "kinetic_energy": "O 89%", "motion": "stretches Mo–O"}, {"frequency_cm-1": 968, "symmetry": "B1g", "relative_intensity": null, "raman_active": true, "kinetic_energy": "O 99%", "motion": "stretches Mo–O"}, {"frequency_cm-1": 970, "symmetry": "B2u (∥ b)", "relative_intensity": 0, "raman_active": false, "kinetic_energy": "O 99%", "motion": "stretches Mo–O"}, {"frequency_cm-1": 972, "symmetry": "B2g", "relative_intensity": null, "raman_active": true, "kinetic_energy": "O 98%", "motion": "stretches Mo–O"}, {"frequency_cm-1": 973, "symmetry": "B1u (∥ c)", "relative_intensity": 1, "raman_active": false, "kinetic_energy": "O 99%", "motion": "stretches Mo–O"}, {"frequency_cm-1": 973, "symmetry": "B2u (∥ b)", "relative_intensity": 0, "raman_active": false, "kinetic_energy": "O 97%", "motion": "stretches Mo–O"}, {"frequency_cm-1": 975, "symmetry": "Ag", "relative_intensity": null, "raman_active": true, "kinetic_energy": "O 99%", "motion": "stretches Mo–O"}, {"frequency_cm-1": 977, "symmetry": "Au", "relative_intensity": null, "raman_active": false, "kinetic_energy": "O 99%", "motion": "stretches Mo–O"}, {"frequency_cm-1": 990, "symmetry": "B3u (∥ a)", "relative_intensity": 3, "raman_active": false, "kinetic_energy": "O 89%", "motion": "stretches Mo–O"}, {"frequency_cm-1": 991, "symmetry": "Ag", "relative_intensity": null, "raman_active": true, "kinetic_energy": "O 100%", "motion": "stretches Mo–O"}, {"frequency_cm-1": 993, "symmetry": "B2g", "relative_intensity": null, "raman_active": true, "kinetic_energy": "O 95%", "motion": "stretches Mo–O"}, {"frequency_cm-1": 1000, "symmetry": "B1g", "relative_intensity": null, "raman_active": true, "kinetic_energy": "O 86%", "motion": "stretches Mo–O"}, {"frequency_cm-1": 1000, "symmetry": "B3g", "relative_intensity": null, "raman_active": true, "kinetic_energy": "O 90%", "motion": "stretches Mo–O"}, {"frequency_cm-1": 1005, "symmetry": "Au", "relative_intensity": null, "raman_active": false, "kinetic_energy": "O 89%", "motion": "stretches Mo–O"}, {"frequency_cm-1": 1008, "symmetry": "B1u (∥ c)", "relative_intensity": 0, "raman_active": false, "kinetic_energy": "O 85%", "motion": "stretches Mo–O"}, {"frequency_cm-1": 1008, "symmetry": "B2u (∥ b)", "relative_intensity": 0, "raman_active": false, "kinetic_energy": "O 88%", "motion": "stretches Mo–O"}]}, "structure": {"cell": {"a": 12.721, "b": 9.224, "c": 9.3}, "sites": [["Cr", "8d", 0.1192, 0.2501, 0.0367], ["Mo", "4c", 0, 0.5233, 0.25], ["Mo", "8d", 0.1457, 0.1, 0.3779], ["O", "8d", 0.0223, 0.1759, 0.4192], ["O", "8d", 0.0604, 0.3688, 0.8822], ["O", "8d", 0.0969, 0.4112, 0.1719], ["O", "8d", 0.1412, 0.0895, 0.9032], ["O", "8d", 0.1755, 0.1331, 0.1953], ["O", "8d", 0.2411, 0.1771, 0.4917]], "relaxed_in": "r²SCAN+U (U = 1 eV on Cr and 2.7 eV on Mo)", "starting_structure": "a calculated one from the Materials Project"}, "ground_state": {"method": "r²SCAN+U", "program": "dft", "energy_above_hull_meV_per_atom": 0, "magnetic_order": "antiferromagnetic"}, "notes_on_the_results": {"notes": ["The second strongest line, at 820 cm⁻¹, is 93% as strong as the strongest, so a small error could make them change places.", "The Born charges, as means over directions and each element's atoms, are 4.59 for Cr, 4.56 for Mo and −1.90 for O. A line's dipole needn't follow from the mean Born charges, since their principal values run from −4.82 to −0.58 for O.", "The lowest vibration at Γ, at 28 cm⁻¹, is too near zero to tell whether the crystal would distort."]}, "run_times": {"this_property": ["r²SCAN+U finite-difference Γ-point phonons with their ground state (68 atoms, 3×3×3 k-mesh, spin-polarised): 2.5 h on 16 vCPUs (Intel Xeon 6975P-C).", "r²SCAN+U single point with Berry-phase polarisation, 48 runs (68 atoms, 48 k-points, spin-polarised): 2.1 to 8.1 min each on 16 vCPUs, summing to 2.9 h.", "r²SCAN+U single point with Berry-phase polarisation, 4 runs (68 atoms, 48 k-points, spin-polarised): 9 s each on one H100 GPU, summing to 36 s.", "HSE06 single point (68 atoms, 4 k-points, spin-polarised): 1.8 min on 16 vCPUs (AMD EPYC).", "HSE06 DFPT permittivity and Born charges with their ground state (68 atoms, 4 k-points, further k-points of its own for the field's response, spin-polarised): 15 min on 32 vCPUs (AMD EPYC).", "Together these used 94 vCPU-hours and 36 s of an H100."]}}